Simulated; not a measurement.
{"formula": "PbTc2O6", "space_group": "R-3m", "property": "band gap", "method": {"name": "HSE06, without phonons or spin–orbit coupling", "program": "dft", "known_error": "In our tests HSE06 left no gap in two magnets that are measured to have one of about 1 eV or more."}, "notes": ["The calculation keeps the crystal's symmetry, so it could miss a gap that needs orbitals or charges to order, or atoms to pair.", "Spin–orbit coupling, which is left out, can open a gap in a partly filled 4d or 5d shell.", "An atomic sphere holds only a third to three quarters of a 4d or 5d ion's spin.", "The remaining notes are on the crystal's structure and ground state.", "Without a U, r²SCAN can turn an insulating oxide or halide with moments into a metal.", "r²SCAN can give a metal moments that are too large, or that the real one lacks, and can choose the wrong order."], "structure": {"cell": {"a": 10.37, "c": 11.059}, "sites": [["Pb", "3a", 0, 0, 0], ["Pb", "6c", 0, 0, 0.3293], ["Tc", "18g", 0.3495, 0, 0.5], ["O", "18f", 0.2908, 0, 0], ["O", "18h", 0.0954, 0.9046, 0.811], ["O", "18h", 0.1511, 0.8489, 0.4747]], "relaxed_in": "r²SCAN", "starting_structure": "a guess, made by putting other elements into another crystal's structure, and relaxing or resizing it with learned potentials"}, "values": {"band_gap_eV": 0.0, "sizes_of_the_largest_moments_within_atomic_spheres_μB": {"Tc": 0.93}}, "ground_state": {"method": "r²SCAN", "program": "dft", "energy_above_hull_meV_per_atom": 10, "band_gap_eV": 0.0, "band_gap_with_spin_orbit_eV": 0.0, "magnetic_order": "antiferromagnetic"}, "run_times": {"this_property": ["HSE06 single point with band energies (27 atoms, 54 k-points, bands at 10 k-points, spin-polarised): 7.2 min on 16 vCPUs (Intel Xeon).", "HSE06 single point with band energies (27 atoms, 54 k-points, bands at 10 k-points, spin-polarised): 5.5 min on 32 vCPUs (Intel Xeon).", "PBEsol+U single point, 6 runs (27 atoms, 2×2×2 k-mesh, spin-polarised): 15 to 26 s each on 4 vCPUs (Intel Xeon), summing to 2.0 min.", "PBEsol+U search for the lowest filling of the orbitals (27 atoms, 2×2×2 k-mesh, spin-polarised, light settings): 29 s on 4 vCPUs (Intel Xeon).", "Together these used 5.0 vCPU-hours."]}}